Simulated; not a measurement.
{"formula": "SrGdAgSe2S", "space_group": "Cmcm", "property": "Mössbauer parameters", "of": {"nucleus": "155Gd"}, "method": {"name": "r²SCAN+rVV10", "program": "dft", "known_error": "In our tests its isomer shifts missed 17 measured ones by 0.02 mm/s on average, of a range of 0.7."}, "notes": ["The parameters are for atoms at rest. Velocities are for the γ ray of 86.5 keV. The coupling is eQVzz, for the ground level's tabulated quadrupole moment Q of +1270 mb (Stone, IAEA, INDC(NDS)-0833, 2021).", "The isomer shift is against a source in SmPd₃, from the density at the nucleus by a straight line that is fitted to the measured shifts of 17 sites. Thirteen of those sites are in closely related silicides, and none is in an oxide. In our tests on three metals, Vzz was 0.4 to 1.6 times the measured one.", "Spin–orbit coupling is left out, which can move the gradients at and beside Gd. In our tests it moved some heavy elements' by next to nothing, and Bi's in Bi₂Se₃ by over half.", "The gradients are those of the magnetic state, whose order, uneven filling of the orbitals or slight distortion can give a site a gradient or an asymmetry that the structure's symmetry forbids.", "The remaining notes are on the crystal's structure and ground state.", "The gap in r²SCAN+rVV10 is typically 20 to 30% too narrow, by our tests.", "r²SCAN+rVV10 can choose the wrong magnetic order, or give one to a crystal that really has none."], "structure": {"cell": {"a": 4.16, "b": 13.578, "c": 10.404}, "sites": [["Ag", "4c", 0, 0.4757, 0.25], ["Sr", "4c", 0, 0.7429, 0.25], ["Gd", "4a", 0, 0, 0], ["Se", "8f", 0, 0.3554, 0.0556], ["S", "4c", 0, 0.0836, 0.25]], "relaxed_in": "r²SCAN+rVV10", "starting_structure": "a calculated one from the Open Quantum Materials Database"}, "values": {"sites": {"Gd": {"isomer_shift_mm_per_s": 0.56, "quadrupole_coupling_mm_per_s": 1.96, "Vzz_1e21_V_per_m2": 4.46, "asymmetry": 0.31, "Vzz_axis": "at 49° to its shortest bond (to S)"}}}, "ground_state": {"method": "r²SCAN+rVV10", "program": "dft", "energy_above_hull_meV_per_atom": 7, "magnetic_order": "antiferromagnetic"}, "notes_on_the_results": {"notes": ["No hyperfine field is given, since in our tests at Eu and Gd its contact part was 3 to 8 times the whole measured field."]}, "run_times": {"this_property": ["r²SCAN+rVV10 single point with electric field gradients (24 atoms, 72 k-points, spin-polarised): 2.0 min on 16 vCPUs (Intel Xeon)."]}}